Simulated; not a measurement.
{"material": "amorphous SnO₂", "defect": "Ta in place of Sn", "method": "These results are calculated by density functional theory, in the hybrid HSE06 unless a key names another functional. The film is modelled by 6 periodic cells, with no surface, which were chosen from 8 for a low energy and a wide gap. First the learned potential PET-MAD-S 1.6 quenched them from the melt at about 60 K/ps, with springs to keep hot anions from pairing. r²SCAN then aged each by keeping whichever of over 100 local disturbances lowered it, and r²SCAN+rVV10 relaxed it to zero stress. Plain r²SCAN then relaxed its atoms once more. Each site is a random Sn atom of a cell. The film only relaxes about the defect, and isn't melted or annealed with it, so an impurity that was there during growth may be bonded otherwise. Our plane-wave PAW DFT code relaxed each charge at fixed volume and spin, first in r²SCAN (500 eV) from distorted starts and from the neighbouring charges' structures, and then in HSE06 (450 eV) from the best of those, at the k-point (¼, ¼, ¼), with Γ too for the band edges. Spin–orbit coupling and zero-point motion are left out. Charged cells have Kumagai and Oba's correction, and vertical levels that of Gake et al., both in our own code, with the film's dielectric constants from perturbation theory in r²SCAN, at Γ in one to three of its cells.", "known_error": "In our tests, mostly on vacancies, H and main-group guests in oxides and nitrides, a site's thermodynamic level in HSE06 moved by 0.05 eV in VASP at the same structures (root mean square), by 0.2 in a cell four times as large, and by 0.2 with 60% more starts, which moved a mean of six sites by 0.1. Most hardly moved, and a few by 1 eV or more. Those starts moved HSE06's vertical levels by 0.4 eV, and formation energies in both HSE06 and r²SCAN by 0.2, apart from two sites in Si₃N₄. Where we compared them, HSE06's gaps of such cells lay from about 1.5 eV under measured ones (SiO₂ and AlN) to about 1 over (Nb₂O₅), so whether a level near an edge is in a real film's gap isn't settled.", "check_against_measurements": "In HSE06, eleven vertical levels in amorphous oxides were 0.9 eV from measured absorption, photoemission and detrapping energies (root mean square), which misses our bar of 0.6, though an absorption also has the attraction that these leave out. The error in a change was 1.2 eV, against 2.1 for predicting none. HSE06's thermodynamic levels in two silicate glasses failed against redox potentials in melts: under 80% of pairs were in order, and changes were worse than predicting none. A melt compensates each charge and these cells don't, and the errors follow the defect's charge, by about 1 eV for each unit.", "definitions": "A level is the Fermi level at which two relaxed charges are equal in energy, whatever barrier lies between them. A vertical level keeps the atoms of its first charge, and has no attraction between electron and hole. Each method's edges are its own highest filled and lowest empty levels of the same cell with nothing added. They can be tail states, and they and the film's own traps can lie on the miscoordinated atoms that a fast quench leaves. U is the level at which a charge gains an electron less that at which it loses one. It is given only at sites where every carrier is on or beside the defect, and the spin on the Ta changes in both steps with no bond between anions made or broken, so its mean needn't be the difference of the mean levels. A carrier counts as spread if under about half of it lies in a sphere of 15 atoms' volume. So small a cell can't hold a shallow, hydrogen-like state. A state with no unpaired electron is spin-restricted. Each method has its own state of each charge, which is the lowest that it found, except that one with a spread carrier has to be 0.7 eV lower to count, and one with a carrier trapped elsewhere 0.5 eV. Charges that weren't tried can be lower, as the film itself can trap further carriers. A bond is any contact within 0.45 Å of the covalent radii's sum that no third atom bridges at over 80°. Formation energies have the Fermi level at the method's own valence edge, and exchange atoms with bcc Ta and grey Sn. They leave out what the glass itself gained, where undoing the defect shows a gain. If the Ta held all the change, its formal valence would be the charge plus 4. An atom's spin or share is that in its Voronoi cell.", "charges_tried": ["+1", "0", "−1"], "site": "6 of 6", "place_angstrom": [9.55, 7.96, 6.49], "bonds_of_the_Sn_that_was_there_in_r2scan": "O at 2.04, O at 2.04, O at 2.11, O at 2.12, O at 2.14, O at 2.27 Å", "the_host_cells_atoms_by_number_of_bonds_in_r2scan": {"O": {"2": 8, "3": 61, "4": 1}, "Sn": {"5": 7, "6": 28}}, "structure_before_relaxing_made_from_the_r2scan_host": {"lattice_angstrom": [[11.036, -0.02, -0.331], [-0.02, 10.767, -0.171], [-0.331, -0.171, 11.378]], "positions_angstrom": {"O1": [4.85, 9.28, 6.89], "O2": [3.89, 9.91, 4.09], "O3": [2.71, 6.24, 3.47], "O4": [9.47, 9.41, 8.02], "O5": [6.16, 4.84, 8.57], "O6": [8.44, 7.43, 4.58], "O7": [1.76, 2.31, 2.91], "O8": [10.11, 1.2, 3.82], "O9": [5.57, 9.32, 1.49], "O10": [2.18, 9.19, 8.8], "O11": [1.41, 1.11, 9.73], "O12": [7.77, 2.54, 9.96], "O13": [6.33, 2.31, 7.04], "O14": [0.44, 9.58, 10.88], "O15": [3.7, 8.34, 10.75], "O16": [6.9, 0.8, 0.77], "O17": [3.95, 3.95, 4.07], "O18": [7.13, 0.04, 8.0], "O19": [1.82, 6.3, 9.83], "O20": [2.27, 10.71, 1.93], "O21": [5.94, 9.47, 9.78], "O22": [2.13, 7.87, 5.91], "O23": [10.85, 1.7, 0.72], "O24": [-0.2, 7.07, 3.4], "O25": [8.54, 2.58, 1.86], "O26": [10.04, 9.32, 5.06], "O27": [0.37, 2.41, 6.87], "O28": [5.15, 2.22, 10.38], "O29": [0.41, 4.64, 2.21], "O30": [4.96, 6.5, 1.28], "O31": [3.71, 0.07, 11.08], "O32": [8.27, 8.08, 1.56], "O33": [3.18, 2.52, 0.39], "O34": [0.71, 10.38, 7.2], "O35": [2.19, 5.55, 7.22], "O36": [7.56, 7.76, 10.46], "O37": [3.95, 7.14, 8.32], "O38": [6.51, 0.27, 5.11], "O39": [2.63, 3.28, 8.81], "O40": [7.45, 5.03, 0.3], "O41": [5.82, 8.35, 4.37], "O42": [4.09, 4.14, 6.58], "O43": [0.75, 4.85, 5.16], "O44": [4.21, 1.64, 5.51], "O45": [4.13, 0.46, 8.41], "O46": [6.8, 5.04, 5.98], "O47": [0.28, 3.77, 10.74], "O48": [0.1, 4.55, 8.33], "O49": [8.9, 5.67, 9.53], "O50": [8.75, 3.62, 7.44], "O51": [8.96, 1.18, 6.1], "O52": [8.42, 10.25, 10.65], "O53": [2.62, 5.11, 1.09], "O54": [7.68, 7.57, 7.45], "O55": [9.31, 3.83, 4.5], "O56": [1.39, 0.34, 4.61], "O57": [9.99, 1.33, 8.86], "O58": [6.19, 5.39, 3.31], "O59": [2.34, 7.82, 1.09], "O60": [9.43, 5.92, 6.42], "O61": [4.3, 4.95, 10.26], "O62": [8.78, 5.51, 2.22], "O63": [4.53, 6.48, 5.41], "O64": [-0.05, 7.38, 8.27], "O65": [10.6, 9.62, 1.99], "O66": [6.87, 2.84, 3.99], "O67": [7.91, 10.31, 2.98], "O68": [4.86, 1.07, 2.82], "O69": [10.82, 6.63, 0.1], "O70": [5.52, 3.57, 1.5], "Sn71": [4.28, 5.11, 2.45], "Sn72": [-0.12, 5.76, 9.91], "Sn73": [5.42, 0.49, 6.83], "Sn74": [8.78, 6.56, 0.27], "Sn75": [3.81, 5.01, 8.33], "Sn76": [3.31, 1.68, 9.77], "Sn77": [8.8, 1.57, 0.14], "Sn78": [7.35, 4.09, 2.28], "Sn79": [3.29, 6.45, 11.25], "Sn80": [0.55, 2.72, 8.95], "Sn81": [5.83, 10.04, 3.29], "Sn82": [1.43, 3.25, 1.09], "Sn83": [8.2, 1.77, 7.95], "Sn84": [-0.12, 0.58, 5.96], "Sn85": [6.14, 3.91, 10.3], "Sn86": [3.93, 8.38, 5.34], "Sn87": [5.52, 3.35, 5.45], "Sn88": [7.88, 5.45, 7.72], "Sn89": [11.24, 10.25, 8.74], "Sn90": [9.36, 8.68, 3.19], "Sn91": [6.6, 6.61, 4.8], "Sn92": [8.15, 1.3, 4.24], "Sn93": [7.17, 9.48, 0.36], "Sn94": [10.37, 4.1, 6.19], "Sn95": [4.18, 9.2, 8.94], "Sn96": [2.78, 5.3, 5.3], "Sn97": [0.42, 0.61, 2.7], "Sn98": [1.91, 7.44, 7.88], "Sn99": [3.13, 1.02, 3.88], "Sn100": [5.05, 1.63, 0.93], "Sn101": [2.59, 9.67, 0.28], "Sn102": [7.71, 9.14, 8.89], "Sn103": [1.22, 6.54, 2.03], "Sn104": [10.31, 5.11, 3.42], "Ta105": [9.55, 7.96, 6.49]}}, "gap_in_hse06_ev": 2.37, "gap_in_r2scan_ev": 1.29, "levels": [{"charges": "+1/0", "above_valence_edge_in_hse06_ev": null, "below_conduction_edge_in_hse06_ev": null, "notes_on_hse06": ["Here there is no value, as a carrier is spread over the cell at charge 0."]}, {"charges": "0/−1", "above_valence_edge_in_hse06_ev": null, "below_conduction_edge_in_hse06_ev": null, "notes_on_hse06": ["Here there is no value, as a carrier is spread over the cell at charge 0 and −1."]}], "states_in_hse06": [{"charge": "+1", "unpaired_electrons": 0, "lowest_of_the_charges_tried_at_fermi_levels": "throughout the gap", "formation_energy_in_r2scan_ev": -6.04, "correction_included_in_hse06_ev": 0.13, "bonds_of_the_added_Ta": "O at 1.81, O at 1.96, O at 2.00, O at 2.04, O at 2.08, O at 2.17 Å", "unpaired_electrons_tried_in_either_method": [0], "starts": {"HSE06": 1, "r²SCAN": 6}, "largest_force_ev_per_angstrom": 0.043, "relaxed_positions_of_atoms_that_moved_over_0.15_angstrom": {"O10": [2.19, 9.17, 8.63], "O19": [1.62, 6.41, 9.81], "O22": [2.32, 7.64, 5.83], "O34": [0.72, 10.54, 7.16], "O64": [0.08, 7.61, 7.48], "Sn72": [-0.14, 5.52, 10.13]}}, {"charge": "0", "unpaired_electrons": 1, "carriers": "some spread over the cell", "bonds_of_the_added_Ta": "O at 1.81, O at 1.96, O at 2.00, O at 2.04, O at 2.07, O at 2.16 Å", "atoms_with_most_spin": [{"atom": "Sn77", "spin": 0.05, "from_the_added_atom_angstrom": 6.5, "bonds": "O at 2.01, O at 2.03, O at 2.05, O at 2.15, O at 2.16 Å"}], "unpaired_electrons_tried_in_either_method": [1], "starts": {"HSE06": 2, "r²SCAN": 7}, "largest_force_ev_per_angstrom": 0.008, "relaxed_positions_of_atoms_that_moved_over_0.15_angstrom": {"O10": [2.18, 9.17, 8.64], "O19": [1.62, 6.42, 9.81], "O22": [2.32, 7.65, 5.83], "O34": [0.73, 10.54, 7.16], "O64": [0.08, 7.6, 7.45], "Sn72": [-0.14, 5.52, 10.13]}}, {"charge": "−1", "unpaired_electrons": 0, "carriers": "some spread over the cell", "bonds_of_the_added_Ta": "O at 1.81, O at 1.95, O at 2.00, O at 2.04, O at 2.07, O at 2.16 Å", "other_minima": [{"uncorrected_energy_over_this_in_hse06_ev": 0.54, "unpaired_electrons": 2}, {"uncorrected_energy_over_this_in_hse06_ev": 0.71, "unpaired_electrons": 2}], "unpaired_electrons_tried_in_either_method": [0, 2], "starts": {"HSE06": 4, "r²SCAN": 11}, "largest_force_ev_per_angstrom": 0.02, "relaxed_positions_of_atoms_that_moved_over_0.15_angstrom": {"O10": [2.17, 9.18, 8.65], "O19": [1.62, 6.42, 9.8], "O22": [2.31, 7.67, 5.84], "O25": [8.44, 2.46, 1.99], "O34": [0.72, 10.53, 7.15], "O64": [0.07, 7.6, 7.46], "Sn72": [-0.14, 5.52, 10.13]}}]}